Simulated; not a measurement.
{"layers_of": "NH3", "formula": "H3N", "series": "Only the coverage changes.", "face": "θ-CuAl₂(101)", "about": "Part of a network of reactions for the thermal atomic layer deposition of CuAl2 on itself. The slab was cut from the crystal at rev-vdW-DF2's lattice (a = 6.044, c = 4.870 Å), and is 6.3 Å thick, with its lowest 42% of atoms held and Al and Cu outermost. In rev-vdW-DF2 its surface energy is 20% above that of the lowest face that was tried, (001), at chemical potentials midway between those of the film's equilibria with its two neighbouring solids. In rev-vdW-DF2's tests of this slab with Cl, CO and an adatom, a finer k-mesh than the energies' moved an energy of adsorption by up to 0.03 eV (2.5%), a wider cell (where the site was the same) by 0.01 eV (1.1%), and more held layers by 0.11 eV (10.4%), where the percentages are of those energies' mean size. By rev-vdW-DF2's static energies this ending would take up more Al even at the film's Al-poor limit, so a lone fragment here binds to a face that would probably be partly covered. The film is taken to be this form of the crystal, though it may grow in another, or be amorphous.", "method": "Plane-wave PAW DFT in our DFT code. rev-vdW-DF2 made the structures and vibrations, from starts that learned potentials proposed, and r²SCAN+rVV10, optB88-vdW and RPBE are single points on those structures. optB88-vdW is close kin to rev-vdW-DF2, so their agreement shows little. RPBE has no dispersion, so it binds large fragments too weakly, to the slab and to each other. A star marks what is adsorbed. Energies are electronic, with no zero-point energy unless they say so. PET-MAD ran with D3 dispersion. The slab is Al48Cu24, with its lowest 30 atoms held, in a cell of 1.41 nm² by 22.5 Å, with a dipole correction. Its k-mesh is 2×2 shifted for structures and 3×3 shifted for energies, which are extrapolated from a Gaussian smearing of 0.2 eV. Each energy had a search for lower electronic states. rev-vdW-DF2's also tested for a magnet, and the other methods have spin only where it found one. Each layer is the lowest that was found with every copy whole and touching the slab, and with no atom of the slab over about 1.8 Å from its site. It has to repeat with the cell, so an order that doesn't fit is missed. Copies may not come within bonding distance, of about 1.25 single bonds, except by metal, Si or B atoms, or as bare P. Nothing here tests a layer against breaking up, or against a compound of the film.", "known_errors": ["Against 9 binding energies of H, O and small molecules on Ru, Rh and Ir, derived from measurements, the mean absolute error was 0.33 eV (29% of the mean size) in rev-vdW-DF2, 0.49 (43%) in r²SCAN+rVV10, 0.33 (29%) in optB88-vdW and 0.29 (25%) in RPBE. In rev-vdW-DF2, all of them were too strong. RPBE's error is mostly that of NH₃ and two alkanes, which it binds too weakly or not at all. In rev-vdW-DF2, 7 differences between them of over 0.2 eV (0.61 on average) were 25% off, and 100% had the right sign. So rev-vdW-DF2 missed our pass mark (0.2 eV and 25%, with differences under 50% off and 85% right in sign). Trends between faces are barely tested. No measured case had a halogen, a precursor or a large ligand, or was on Mo or a compound.", "Against the 7 densest layers seen in vacuum on Ru and Rh, the mean absolute error was 0.10 of a layer (17% of the mean size) in rev-vdW-DF2, 0.14 (23%) in r²SCAN+rVV10, 0.10 (17%) in optB88-vdW and 0.08 (14%) in RPBE. Ours end where one more molecule binds by under 30 kT, partly at assumed temperatures, and Cl's and Br's were 56% and 31% too dense in rev-vdW-DF2, though slow sticking may limit the measured ones. Against 2 measured falls of binding with coverage on Ru, the mean absolute error was 0.18 eV (41% of the mean size) in rev-vdW-DF2, 0.15 (34%) in r²SCAN+rVV10, 0.18 (40%) in optB88-vdW and 0.07 (16%) in RPBE. So rev-vdW-DF2 met our pass mark (20% in the layers, and 0.2 eV and 50% in the falls). No measured case was of a large ligand, or on Mo or a compound.", "For 42 random fragments and faces, a search twice as long from another seed differed by 0.010 eV a copy on average over 216 counts (4% of their mean change with coverage), and 0.24 at worst, where no atom of the slab had moved by over 0.8 Å. Where one had, it was 0.037 eV a copy on average over 69 counts (11% of their mean change with coverage), and 0.23 at worst.", "In 54 random cases with no spin in the narrower cells, VASP's r²SCAN+rVV10 gave the changes in a copy's mean energy with coverage within 0.011 eV of this program's on average (2.4% of their mean size), and 0.05 eV at worst."], "search": "At each count the learned potential PET-MAD began 80 to 112 relaxations, of ordered and random arrangements and of changes to the lowest. Another learned potential also ranked the lowest, with short anneals. DFT relaxed up to 4 of each count, and a lower one may exist.", "reaction": "NH3(g) → NH3*", "how_to_read": "A further copy's energy is the mean for those added since the row before. Structures have z from the clean slab's highest atom, and leave out H. Distances between copies leave out H. Only the last listed copy vibrates, with everything else still, and it needn't be a typical one.", "clean_face_in_rev-vdW-DF2": {"sides_Å": [[12.09, 0.0], [-3.02, 11.64]], "repeats_of_its_smallest_cell": 6, "work_function_eV": 4.6, "highest_atoms_Å": "Cu -0.02 5.92 -2.20; Cu 6.03 5.92 -2.20; Cu 3.01 2.04 -2.20; Cu 9.05 2.04 -2.20; Cu 9.05 9.81 -2.20; Cu 3.01 9.81 -2.20; Al 10.03 4.37 -1.84; Al 3.99 4.37 -1.84; Al 0.96 0.49 -1.84; Al 7.01 0.49 -1.84; Al 7.01 8.26 -1.84; Al 0.96 8.26 -1.84; Al 2.02 5.88 -0.70; Al 8.06 5.88 -0.70; Al 5.04 2.00 -0.70; Al 11.09 1.99 -0.70; Al -1.00 9.76 -0.70; Al 5.04 9.76 -0.70; Cu 0.02 4.31 -0.32; Cu 6.06 4.31 -0.31; Cu 3.04 0.43 -0.31; Cu 9.08 0.42 -0.32; Cu 9.08 8.19 -0.32; Cu 3.04 8.19 -0.32; Al 4.68 6.40 0.00; Al -1.36 6.40 0.00; Al 7.71 2.52 0.00; Al 1.66 2.52 0.00; Al 1.66 10.29 0.00; Al 7.71 10.28 0.00"}, "layers": [{"copies": 1, "per_nm²": 0.7, "each_further_copy_eV": {"rev-vdW-DF2": -0.86, "r²SCAN+rVV10": -1.02, "optB88-vdW": -0.84, "RPBE": -0.5, "range": "0.52 eV, 65% of their mean size (0.18 eV without RPBE)", "signs": "agree"}, "in_rev-vdW-DF2": {"copies_by_their_bonds": {"N to 1 Al": 1}, "bonds_to_the_slab_Å": {"N–Al": "2.08"}, "mean_bader_charge_e": -0.08, "work_function_eV": 3.98, "largest_move_of_a_slab_atom_Å": 0.23, "the_last_copy's_wavenumbers_cm-1": "89 112 154 297 590 604 1216 1563 1570 3180 3339 3406", "structure_Å": "N -0.24 7.05 1.75"}}, {"copies": 4, "per_nm²": 2.8, "each_further_copy_eV": {"rev-vdW-DF2": -0.69, "r²SCAN+rVV10": -0.78, "optB88-vdW": -0.68, "RPBE": -0.28, "range": "0.50 eV, 82% of their mean size (0.10 eV without RPBE)", "signs": "agree"}, "mean_of_all_copies_eV": {"rev-vdW-DF2": -0.73, "r²SCAN+rVV10": -0.84, "optB88-vdW": -0.72, "RPBE": -0.33}, "in_rev-vdW-DF2": {"copies_by_their_bonds": {"N to 1 Al": 4}, "bonds_to_the_slab_Å": {"N–Al": "2.09 to 2.12"}, "to_the_nearest_other_copy_Å": "2.84 to 4.99", "mean_bader_charge_e": -0.13, "work_function_eV": 2.77, "largest_move_of_a_slab_atom_Å": 0.3, "the_last_copy's_wavenumbers_cm-1": "112 125 160 275 575 588 1189 1552 1561 3105 3332 3411", "structure_Å": "N 6.08 7.26 1.61; N 2.87 11.07 1.73; N 4.10 5.23 1.80; N 9.01 11.13 1.72"}}, {"copies": 6, "per_nm²": 4.3, "each_further_copy_eV": {"rev-vdW-DF2": -0.58, "r²SCAN+rVV10": -0.64, "optB88-vdW": -0.58, "RPBE": -0.13, "range": "0.51 eV, 106% of their mean size (0.06 eV without RPBE)", "signs": "agree"}, "mean_of_all_copies_eV": {"rev-vdW-DF2": -0.68, "r²SCAN+rVV10": -0.77, "optB88-vdW": -0.67, "RPBE": -0.27}, "in_rev-vdW-DF2": {"copies_by_their_bonds": {"N to 1 Al": 6}, "bonds_to_the_slab_Å": {"N–Al": "2.08 to 2.12"}, "to_the_nearest_other_copy_Å": "2.83 to 4.86", "mean_bader_charge_e": -0.16, "work_function_eV": 2.36, "largest_move_of_a_slab_atom_Å": 0.3, "the_last_copy's_wavenumbers_cm-1": "114 124 156 273 569 582 1170 1548 1553 3103 3325 3407", "structure_Å": "N 6.08 7.28 1.60; N 0.04 7.29 1.60; N 10.19 5.22 1.76; N 2.95 11.17 1.72; N 4.14 5.22 1.76; N 9.00 11.18 1.72"}}, {"copies": 8, "per_nm²": 5.7, "each_further_copy_eV": {"rev-vdW-DF2": -0.12, "r²SCAN+rVV10": -0.13, "optB88-vdW": -0.1, "RPBE": 0.35, "range": "0.48 eV, 274% of their mean size (0.03 eV without RPBE)", "signs": "differ, but only by RPBE's"}, "mean_of_all_copies_eV": {"rev-vdW-DF2": -0.54, "r²SCAN+rVV10": -0.61, "optB88-vdW": -0.53, "RPBE": -0.11}, "in_rev-vdW-DF2": {"copies_by_their_bonds": {"N to 1 Al": 8}, "bonds_to_the_slab_Å": {"N–Al": "2.08 to 2.12"}, "to_the_nearest_other_copy_Å": "2.79 to 3.95", "mean_bader_charge_e": -0.21, "work_function_eV": 2.17, "largest_move_of_a_slab_atom_Å": 0.44, "the_last_copy's_wavenumbers_cm-1": "105 120 179 267 561 599 1132 1535 1541 3069 3295 3392", "structure_Å": "N 8.39 2.55 1.95; N 6.25 7.44 1.62; N 0.21 7.44 1.62; N 10.26 5.54 1.76; N 2.97 11.07 1.69; N 4.21 5.54 1.76; N 2.35 2.55 1.95; N 9.01 11.07 1.69"}}, {"copies": 9, "per_nm²": 6.4, "each_further_copy_eV": {"rev-vdW-DF2": 0.14, "r²SCAN+rVV10": 0.22, "optB88-vdW": 0.1, "RPBE": 0.67, "range": "0.57 eV, 202% of their mean size (0.12 eV without RPBE)", "signs": "agree"}, "mean_of_all_copies_eV": {"rev-vdW-DF2": -0.46, "r²SCAN+rVV10": -0.52, "optB88-vdW": -0.46, "RPBE": -0.02}, "in_rev-vdW-DF2": {"copies_by_their_bonds": {"N to 1 Al": 9}, "bonds_to_the_slab_Å": {"N–Al": "2.09 to 2.19"}, "to_the_nearest_other_copy_Å": "2.77 to 3.53", "mean_bader_charge_e": -0.22, "work_function_eV": 2.19, "largest_move_of_a_slab_atom_Å": 0.45, "the_last_copy's_wavenumbers_cm-1": "107 120 212 270 552 596 1128 1533 1546 3070 3286 3374", "structure_Å": "N 8.65 2.64 1.89; N 6.26 7.42 1.61; N 0.24 7.44 1.61; N 10.20 5.67 1.81; N 4.74 1.97 1.76; N 3.04 10.72 1.75; N 4.16 5.61 1.81; N 1.42 2.41 2.15; N 8.93 10.92 1.69"}}], "denser_layers": "With 10 copies DFT's relaxations left no such layer: a copy rose out of contact with the slab (2 starts). So the last row is where the search ended, and a real layer may saturate before or after it.", "whether_the_methods_agree_on_further_copies": {"margin_eV": 0.05, "on_each_member's_sign": {"agree": 4, "disagree": 1}, "on_each_pair's_order": {"agree": 10, "disagree": 0}}, "at_equilibrium": {"about": "Which of these counts, or none, has the lowest free energy under 10 Pa of NH3 as an ideal gas. Every copy is given the last one's harmonic vibrations, or the nearest row's where that copy isn't bound as most are, with modes under 50 cm⁻¹ raised to that. The entropy of their arrangement is left out, so it's rough, and it says nothing of how fast the layer forms, or of whether it reacts instead.", "°C": [200, 300, 400], "copies": {"rev-vdW-DF2": [0, 0, 0], "r²SCAN+rVV10": [0, 0, 0], "optB88-vdW": [0, 0, 0], "RPBE": [0, 0, 0]}, "the_next_lowest_in_rev-vdW-DF2": ["1, at +0.28 eV a cell", "1, at +0.50 eV a cell", "1, at +0.72 eV a cell"]}, "run_times": ["a search for a fragment's layers with the learned potential PET-MAD (120 atoms): 2,743 s on 16 vCPUs (Intel Xeon).", "anneals by molecular dynamics, and relaxations with a learned potential, and not DFT, 6 runs (76 to 112 atoms): 92 to 112 s each on one shared H100.", "relaxations with a learned potential, and not DFT, 6 runs (76 to 112 atoms): 1 to 3 s each on one shared H100.", "rev-vdW-DF2 relaxation of a slab in our DFT code, 22 runs (72 to 112 atoms): 26 to 493 s each on 16 vCPUs (AMD EPYC, Intel Xeon).", "rev-vdW-DF2 single point on a slab in our DFT code, with a search for lower electronic states, 7 runs (72 to 108 atoms): 18 to 637 s each on 16 vCPUs (AMD EPYC, Intel Xeon).", "r²SCAN+rVV10 single point on a slab in our DFT code, with a search for lower electronic states, 6 runs (72 to 108 atoms): 128 to 416 s each on 16 vCPUs (AMD EPYC, Intel Xeon).", "optB88-vdW single point on a slab in our DFT code, with a search for lower electronic states, 6 runs (72 to 108 atoms): 28 to 78 s each on 16 vCPUs (AMD EPYC, Intel Xeon).", "RPBE single point on a slab in our DFT code, with a search for lower electronic states, 6 runs (72 to 108 atoms): 21 to 87 s each on 16 vCPUs (AMD EPYC, Intel Xeon).", "rev-vdW-DF2 force constants of an adsorbate by finite differences in our DFT code, 5 runs (76 to 108 atoms): 263 to 1,044 s each on 16 vCPUs (AMD EPYC, Intel Xeon)."]}